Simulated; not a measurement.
{"formula": "La4FeSb2S10", "space_group": "Pbcm", "property": "the gap and the moments in a hybrid functional", "method": {"name": "a hybrid functional, starting from the crystal as relaxed in r²SCAN", "program": "dft", "settings": {"hybrid": "B3LYP"}, "run_in": "B3LYP", "as_run": ["The DFT code calculated the crystal as relaxed in r²SCAN, with no atom moved and in its magnetic order, in B3LYP, which has 20% exact exchange at every range, with parameters fitted to molecules."], "in_general": "Bands and any moments are made self-consistent in the hybrid from the ground state's magnetic order, with atoms held and without spin–orbit coupling. The less a crystal screens, the more exact exchange it needs. In our tests against 125 nonmagnetic solids' measured gaps, HSE06 was mostly nearer where PBE0 gave under 5 eV, which averaged 0.5 too wide. PBE0 was nearer above. Beyond 6.5 eV both fell short. The DFT code gives the levels and the moments, and our own scripts find the band edges among them."}, "notes": ["The DFT code calculated the crystal as relaxed in r²SCAN, with no atom moved and in its magnetic order, in B3LYP, which has 20% exact exchange at every range, with parameters fitted to molecules."], "values": {"band_gap_by_B3LYP_in_eV": 2.31}, "structure": {"cell": {"a": 15.109, "b": 7.679, "c": 13.352}, "sites": [["La", "4c", 0.1245, 0.25, 0], ["La", "4c", 0.6256, 0.25, 0], ["La", "4d", 0.1907, 0.618, 0.25], ["La", "4d", 0.4376, 0.3773, 0.25], ["Fe", "4c", 0.3767, 0.25, 0], ["Sb", "4d", 0.0366, 0.9566, 0.25], ["Sb", "4d", 0.2841, 0.0455, 0.25], ["S", "4d", 0.1265, 0.2354, 0.25], ["S", "4d", 0.3739, 0.7598, 0.25], ["S", "8e", 0.0441, 0.5744, 0.1049], ["S", "8e", 0.2088, 0.588, 0.605], ["S", "8e", 0.2914, 0.0768, 0.6012], ["S", "8e", 0.4639, 0.0884, 0.1045]], "relaxed_in": "r²SCAN", "starting_structure": "a measured one from the Crystallography Open Database"}, "notes_on_the_results": {"notes": ["Band gap (B3LYP): 2.31 eV, direct. That is in the zone of the magnetic cell, which is twice as large as the crystal's primitive cell and folds its bands. r²SCAN's own gap is 0.39 eV, and direct.", "Moments in B3LYP: Fe 3.25 (3.19 before) μB, with a net moment of 0.00 μB per formula unit."]}, "run_times": {"this_calculation": ["B3LYP single point (136 atoms, 4 k-points, spin-polarised): 18 min on 32 vCPUs (AMD EPYC)."]}}